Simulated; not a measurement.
{"series": "Core levels after a step on bare monoclinic HfO₂(-111): a precursor of Si dissociates at its bond to Cl", "what_changes": "the rest of the precursor", "about": "These values are gathered from the members' own records, and the series may have further members that aren't given here. A pair of members is compared in the methods that have both. The methods disagree on it if two put it in opposite orders, each by more than any stated margin, and it's otherwise too close to tell if one is within that margin. Signs are counted likewise. A percentage is null where the mean size is within the margin. Agreement between methods doesn't show that they're right.", "quantities": [{"quantity": "Si 2p3/2 binding energy from the clean face's vacuum level, in eV", "methods_and_checks": ["Plane-wave PAW DFT in VASP 6.6.1, as the difference of total energies with and without a core hole, corrected on a surface for the hole's periodic images. Each functional takes the same structure, which r²SCAN+rVV10 in our DFT code relaxed, mostly from a learned potential's proposal. Each element's binding energies are tied to one measured line, so the functionals' agreement on their size shows little, and it's their changes between members that test them. The runs have a frozen core, and on our test molecules r²SCAN's 2p shifts of Al, Si, P and S were on average 6 to 7% larger than all-electron PySCF's, by up to 0.6 eV, and some metals' were off by as large a share or more. A small shift whose initial- and final-state parts nearly cancel can be off by a larger one. A member with unlike atoms of an element gives the sort that its note names. Unless the quantity names an element, that atom can be of another element from one member to the next, as the one that binds comes first. Outside metals each face has its own zero, its vacuum level, so a change of binding energy between faces includes that of their potentials, and spectra wouldn't show it as it stands. Members can differ in their site and coverage, and their own records have the known errors."], "members": [{"member": "SiCl₄", "note": "2p3/2 of Si in Cl3Si, bonded to 3 Cl, and to O of the surface; its sort is unchecked against measurements", "r²SCAN": 108.82, "HSE06": 108.91, "PBEsol": 108.58}, {"member": "SiMe₃Cl", "note": "2p3/2 of Si in C3H9Si, bonded to 3 C, and to O of the surface; its sort is unchecked against measurements", "r²SCAN": 105.79, "HSE06": 105.82, "PBEsol": 105.76}], "agreement": {"margin": 0.1, "all methods": {"on_each_member's_sign": {"agree": 2, "disagree": 0}, "on_each_pair's_order": {"agree": 1, "disagree": 0}}, "HSE06 against r²SCAN": {"on_each_member's_sign": {"agree": 2, "disagree": 0}, "on_each_pair's_order": {"agree": 1, "disagree": 0}, "mean_difference": 0.06, "mean_absolute_difference_as_percent_of_the_mean_size": 0.1, "mean_absolute_difference_in_changes_between_members_as_percent_of_their_mean_size": 2.0}, "PBEsol against r²SCAN": {"on_each_member's_sign": {"agree": 2, "disagree": 0}, "on_each_pair's_order": {"agree": 1, "disagree": 0}, "mean_difference": -0.135, "mean_absolute_difference_as_percent_of_the_mean_size": 0.1, "mean_absolute_difference_in_changes_between_members_as_percent_of_their_mean_size": 6.9}}}, {"quantity": "Cl 2p3/2 binding energy from the clean face's vacuum level, in eV", "methods_and_checks": ["Plane-wave PAW DFT in VASP 6.6.1, as the difference of total energies with and without a core hole, corrected on a surface for the hole's periodic images. Each functional takes the same structure, which r²SCAN+rVV10 in our DFT code relaxed, mostly from a learned potential's proposal. Each element's binding energies are tied to one measured line, so the functionals' agreement on their size shows little, and it's their changes between members that test them. The runs have a frozen core, and on our test molecules r²SCAN's 2p shifts of Al, Si, P and S were on average 6 to 7% larger than all-electron PySCF's, by up to 0.6 eV, and some metals' were off by as large a share or more. A small shift whose initial- and final-state parts nearly cancel can be off by a larger one. A member with unlike atoms of an element gives the sort that its note names. Unless the quantity names an element, that atom can be of another element from one member to the next, as the one that binds comes first. Outside metals each face has its own zero, its vacuum level, so a change of binding energy between faces includes that of their potentials, and spectra wouldn't show it as it stands. Members can differ in their site and coverage, and their own records have the known errors."], "members": [{"member": "SiCl₄", "note": "2p3/2 of Cl, bonded to 2 Hf of the surface; its sort is unchecked against measurements", "r²SCAN": 203.41, "HSE06": 203.4, "PBEsol": 203.47}, {"member": "SiMe₃Cl", "note": "2p3/2 of Cl, bonded to Hf of the surface; its sort is unchecked against measurements", "r²SCAN": 202.73, "HSE06": 202.72, "PBEsol": 202.82}], "agreement": {"margin": 0.1, "all methods": {"on_each_member's_sign": {"agree": 2, "disagree": 0}, "on_each_pair's_order": {"agree": 1, "disagree": 0}}, "HSE06 against r²SCAN": {"on_each_member's_sign": {"agree": 2, "disagree": 0}, "on_each_pair's_order": {"agree": 1, "disagree": 0}, "mean_difference": -0.01, "mean_absolute_difference_as_percent_of_the_mean_size": 0.0, "mean_absolute_difference_in_changes_between_members_as_percent_of_their_mean_size": 0.0}, "PBEsol against r²SCAN": {"on_each_member's_sign": {"agree": 2, "disagree": 0}, "on_each_pair's_order": {"agree": 1, "disagree": 0}, "mean_difference": 0.075, "mean_absolute_difference_as_percent_of_the_mean_size": 0.0, "mean_absolute_difference_in_changes_between_members_as_percent_of_their_mean_size": 4.4}}}, {"quantity": "shift from the substrate's own line, of a surface atom that the species has changed, in eV", "methods_and_checks": ["Plane-wave PAW DFT in VASP 6.6.1, as the difference of total energies with and without a core hole, corrected on a surface for the hole's periodic images. Each functional takes the same structure, which r²SCAN+rVV10 in our DFT code relaxed, mostly from a learned potential's proposal. Each element's binding energies are tied to one measured line, so the functionals' agreement on their size shows little, and it's their changes between members that test them. The runs have a frozen core, and on our test molecules r²SCAN's 2p shifts of Al, Si, P and S were on average 6 to 7% larger than all-electron PySCF's, by up to 0.6 eV, and some metals' were off by as large a share or more. A small shift whose initial- and final-state parts nearly cancel can be off by a larger one. A member with unlike atoms of an element gives the sort that its note names. Unless the quantity names an element, that atom can be of another element from one member to the next, as the one that binds comes first. Outside metals each face has its own zero, its vacuum level, so a change of binding energy between faces includes that of their potentials, and spectra wouldn't show it as it stands. Members can differ in their site and coverage, and their own records have the known errors."], "members": [{"member": "SiCl₄", "note": "4f7/2 of surface Hf bonded to 6 O, and to Cl of the species; its sort is unchecked against measurements", "r²SCAN": 0.09, "HSE06": 0.09, "PBEsol": 0.07}, {"member": "SiMe₃Cl", "note": "4f7/2 of surface Hf bonded to 6 O, and to Cl of the species; its sort is unchecked against measurements", "r²SCAN": 0.18, "HSE06": 0.19, "PBEsol": 0.15}], "agreement": {"margin": 0.1, "all methods": {"on_each_member's_sign": {"agree": 1, "disagree": 0, "too_close_to_tell": 1}, "on_each_pair's_order": {"agree": 0, "disagree": 0, "too_close_to_tell": 1}}, "HSE06 against r²SCAN": {"on_each_member's_sign": {"agree": 1, "disagree": 0, "too_close_to_tell": 1}, "on_each_pair's_order": {"agree": 0, "disagree": 0, "too_close_to_tell": 1}, "mean_difference": 0.005, "mean_absolute_difference_as_percent_of_the_mean_size": 3.7, "mean_absolute_difference_in_changes_between_members_as_percent_of_their_mean_size": null}, "PBEsol against r²SCAN": {"on_each_member's_sign": {"agree": 1, "disagree": 0, "too_close_to_tell": 1}, "on_each_pair's_order": {"agree": 0, "disagree": 0, "too_close_to_tell": 1}, "mean_difference": -0.025, "mean_absolute_difference_as_percent_of_the_mean_size": 18.5, "mean_absolute_difference_in_changes_between_members_as_percent_of_their_mean_size": null}}}]}